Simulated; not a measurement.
{"formula": "La6Ge2RuS14", "space_group": "P3", "property": "electric field gradients and quadrupole couplings", "method": {"name": "r²SCAN", "program": "dft", "known_error": "In our tests on 74 crystals, 83 quadrupole couplings of various elements lay typically 10% from the measured ones, and within 25% four times in five, though small ones can be far off."}, "notes": ["The gradients are for atoms at rest. Vzz is the tensor's principal value of largest size. A coupling is the size of eQVzz/h, for the isotope's tabulated quadrupole moment Q (Stone, IAEA, INDC(NDS)-0833, 2021). A site's number counts its element's sites in the structure's order.", "The remaining notes are on the crystal's structure and ground state.", "The gap in r²SCAN is typically 20 to 30% too narrow, by our tests."], "caution": "Some of these results are doubtful; see the notes after them.", "values": {"sites": {"La1": {"Vzz_1e21_V_per_m2": 8.84, "asymmetry": 0.91, "Vzz_axis": "at 64° to its shortest bond (to S)", "isotope": "139La", "quadrupole_coupling_size_MHz": 44.0, "highest_NQR_line_MHz": 8.6}, "La2": {"Vzz_1e21_V_per_m2": -11.1, "asymmetry": 0.94, "Vzz_axis": "at 46° to its shortest bond (to S)", "isotope": "139La", "quadrupole_coupling_size_MHz": 55.4, "highest_NQR_line_MHz": 10.8}, "Ge1": {"Vzz_1e21_V_per_m2": -2.41, "asymmetry": 0.0, "isotope": "73Ge", "quadrupole_coupling_size_MHz": 11.4, "highest_NQR_line_MHz": 1.9}, "Ge2": {"Vzz_1e21_V_per_m2": -2.13, "asymmetry": 0.0, "isotope": "73Ge", "quadrupole_coupling_size_MHz": 10.1, "highest_NQR_line_MHz": 1.68}, "Ru": {"Vzz_1e21_V_per_m2": -0.81, "asymmetry": 0.0, "isotope": "101Ru", "quadrupole_coupling_size_MHz": 9.04, "highest_NQR_line_MHz": 2.71}, "S1": {"Vzz_1e21_V_per_m2": 13.6, "asymmetry": 0.0, "isotope": "33S", "quadrupole_coupling_size_MHz": 22.8, "highest_NQR_line_MHz": 11.4}, "S2": {"Vzz_1e21_V_per_m2": 13.4, "asymmetry": 0.0, "isotope": "33S", "quadrupole_coupling_size_MHz": 22.5, "highest_NQR_line_MHz": 11.3}, "S3": {"Vzz_1e21_V_per_m2": 13.5, "asymmetry": 0.12, "isotope": "33S", "quadrupole_coupling_size_MHz": 22.7, "highest_NQR_line_MHz": 11.4}, "S4": {"Vzz_1e21_V_per_m2": 13.7, "asymmetry": 0.09, "isotope": "33S", "quadrupole_coupling_size_MHz": 23.1, "highest_NQR_line_MHz": 11.5}, "S5": {"Vzz_1e21_V_per_m2": 7.18, "asymmetry": 0.26, "isotope": "33S", "quadrupole_coupling_size_MHz": 12.1, "highest_NQR_line_MHz": 6.09}, "S6": {"Vzz_1e21_V_per_m2": 7.26, "asymmetry": 0.24, "isotope": "33S", "quadrupole_coupling_size_MHz": 12.2, "highest_NQR_line_MHz": 6.15}}}, "structure": {"cell": {"a": 10.315, "c": 5.864}, "sites": [["La", "3d", 0.0202, 0.4605, 0], ["La", "3d", 0.3117, 0.2078, 0.4952], ["Ge", "1a", 0, 0, 0.9176], ["Ge", "1b", "1/3", "2/3", 0.4128], ["Ru", "1c", "2/3", "1/3", 0.265], ["S", "1a", 0, 0, 0.289], ["S", "1b", "1/3", "2/3", 0.7844], ["S", "3d", 0.0799, 0.2266, 0.7713], ["S", "3d", 0.1902, 0.7502, 0.2666], ["S", "3d", 0.432, 0.2476, 0.0355], ["S", "3d", 0.513, 0.098, 0.4875]], "relaxed_in": "r²SCAN", "starting_structure": "a guess, made by putting other elements into another crystal's structure, and relaxing or resizing it with learned potentials"}, "ground_state": {"method": "r²SCAN", "program": "dft", "energy_above_hull_meV_per_atom": 0, "magnetic_order": "none"}, "notes_on_the_results": {"notes": ["Where the asymmetry is near 1, Vzz's sign and axis say little."]}, "run_times": {"this_property": ["r²SCAN single point with electric field gradients (23 atoms, 112 k-points): 19 s on 16 vCPUs (AMD EPYC)."]}}